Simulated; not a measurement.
{"series": "N in place of P at the dislocations of InP", "what_changes": "the dislocation", "about": "These values are gathered from the members' own records, and the series may have further members that aren't given here. A pair of members is compared in the methods that have both. The methods disagree on it if two put it in opposite orders, each by more than any stated margin, and it's otherwise too close to tell if one is within that margin. Signs are counted likewise. A percentage is null where the mean size is within the margin. Agreement between methods doesn't show that they're right.", "quantities": [{"quantity": "the binding energy at the best place found, with the Fermi level at mid-gap unless a note says otherwise, in eV (positive for attraction)", "methods_and_checks": ["Plane-wave PAW DFT, on periodic arrays of dislocations 1 to 4 nm apart. r²SCAN relaxed the structures, and the other methods are single points. This kind of calculation missed its small check against measurements. In Si, r²SCAN binds neutral O 44% and neutral B 90% more strongly than measured, and neutral Au 53% more weakly, though measurements average over sites. A weaker check of sites, mostly against images of nitride alloys, passed with 9 of 10: in eight cases in GaN, AlN and diamond (four from one experiment) r²SCAN puts the solute on the observed side of the core, as its size alone would, and in GaN it picks the dislocation that gathers more Al, but not the one that gathers more Mg. Binding energies in other hosts, and the charge levels, are unchecked."], "members": [{"member": "30° Shockley partial (In core)", "note": "Its Fermi level is 65% of the way up the gap.", "r²SCAN": 0.35, "HSE06": 0.38, "dielectric-dependent r²SCAN hybrid": 0.37}, {"member": "30° Shockley partial (P core)", "r²SCAN": 0.49, "HSE06": 0.52, "dielectric-dependent r²SCAN hybrid": 0.52}, {"member": "90° Shockley partial (In core; double period)", "note": "Its Fermi level is 64% of the way up the gap.", "r²SCAN": 0.43, "HSE06": 0.47, "dielectric-dependent r²SCAN hybrid": 0.46}, {"member": "90° Shockley partial (P core; double period)", "r²SCAN": 0.68, "HSE06": 0.72, "dielectric-dependent r²SCAN hybrid": 0.72}, {"member": "perfect 60° dislocation (In core)", "r²SCAN": 0.61, "HSE06": 0.67, "dielectric-dependent r²SCAN hybrid": 0.65}, {"member": "perfect 60° dislocation (P core)", "note": "Its Fermi level is 63% of the way up the gap.", "r²SCAN": 0.83, "HSE06": 0.89, "dielectric-dependent r²SCAN hybrid": 0.89}, {"member": "Lomer edge dislocation (In core)", "note": "Its record lists doubts.", "r²SCAN": 0.78, "HSE06": 0.84, "dielectric-dependent r²SCAN hybrid": 0.83}, {"member": "Lomer edge dislocation (P core)", "note": "Its record lists doubts.", "r²SCAN": 1.3, "HSE06": 1.37, "dielectric-dependent r²SCAN hybrid": 1.37}, {"member": "perfect screw dislocation (glide set)", "r²SCAN": 0.33, "HSE06": 0.35, "dielectric-dependent r²SCAN hybrid": 0.35}], "agreement": {"margin": 0.03, "all methods": {"on_each_member's_sign": {"agree": 9, "disagree": 0}, "on_each_pair's_order": {"agree": 35, "disagree": 0, "too_close_to_tell": 1}}, "HSE06 against r²SCAN": {"on_each_member's_sign": {"agree": 9, "disagree": 0}, "on_each_pair's_order": {"agree": 35, "disagree": 0, "too_close_to_tell": 1}, "mean_difference": 0.0456, "mean_absolute_difference_as_percent_of_the_mean_size": 7.1, "mean_absolute_difference_in_changes_between_members_as_percent_of_their_mean_size": 6.0}, "dielectric-dependent r²SCAN hybrid against r²SCAN": {"on_each_member's_sign": {"agree": 9, "disagree": 0}, "on_each_pair's_order": {"agree": 35, "disagree": 0, "too_close_to_tell": 1}, "mean_difference": 0.04, "mean_absolute_difference_as_percent_of_the_mean_size": 6.2, "mean_absolute_difference_in_changes_between_members_as_percent_of_their_mean_size": 6.0}}}]}